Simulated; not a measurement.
{"formula": "Cs2RbPuF6", "space_group": "Fm-3m", "property": "electric field gradients and quadrupole couplings", "method": {"name": "r²SCAN+U (U = 1 eV on Pu)", "program": "dft", "known_error": "In our tests on 74 crystals, none a known magnet or with a U, 83 quadrupole couplings lay typically 10% from the measured ones, but small ones can be far off, and in four salts with nearly degenerate d orbitals Fe's Mössbauer splittings were mostly 1.6 to 3 times too large."}, "notes": ["The gradients are for atoms at rest. Vzz is the tensor's principal value of largest size. A coupling is the size of eQVzz/h, for the isotope's tabulated quadrupole moment Q (Stone, IAEA, INDC(NDS)-0833, 2021).", "Spin–orbit coupling is left out, which can move the gradients at and beside Pu. In our tests it moved some heavy elements' by next to nothing, and Bi's in Bi₂Se₃ by over half.", "The remaining notes are on the crystal's structure and ground state.", "With spin–orbit coupling a gap in r²SCAN+U is usually too narrow, so it needn't be nearer the real one than the gap without.", "r²SCAN+U can choose the wrong magnetic order, or give one to a crystal that really has none."], "caution": "The crystal's structure or ground state is in some doubt; see the notes after the results.", "values": {"sites": {"Cs": {"Vzz_1e21_V_per_m2": 0.21, "asymmetry": 0.0, "isotope": "133Cs", "quadrupole_coupling_size_MHz": 0.017, "highest_NQR_line_MHz": 0.004}, "Rb": {"Vzz_1e21_V_per_m2": -0.29, "asymmetry": 0.0, "isotope": "87Rb", "quadrupole_coupling_size_MHz": 0.936, "highest_NQR_line_MHz": 0.468}, "Pu": {"Vzz_1e21_V_per_m2": null}, "F": {"Vzz_1e21_V_per_m2": -1.09, "asymmetry": 0.0, "Vzz_axis": "along ⟨100⟩ (towards a neighbouring Pu)"}}}, "structure": {"cell": {"a": 9.864}, "sites": [["Cs", "8c", 0.25, 0.25, 0.25], ["Rb", "4a", 0, 0, 0], ["Pu", "4b", 0.5, 0.5, 0.5], ["F", "24e", 0.2692, 0, 0]], "relaxed_in": "r²SCAN+U (U = 1 eV on Pu)", "starting_structure": "a calculated one from the Alexandria database"}, "ground_state": {"method": "r²SCAN+U", "program": "dft", "energy_above_hull_meV_per_atom": 37, "magnetic_order": "ferromagnetic", "kind_of_order_is_decided_in_this_method": false}, "notes_on_the_results": {"notes": ["In 10²¹ V/m², Vzz comes out as +4.28 (asymmetry 0.00) at Pu. That isn't given as a value, since the f shell may be partly filled, and this calculation can't be relied on for which of its orbitals are filled.", "Among the atoms of F, Vzz lies along 3 different directions.", "By Löwdin's projections, F's p orbital along the axis of Vzz holds 1.89 electrons, and the two across it 1.88 each on average. These counts move charge from anions to cations, so they compare only between sites with like neighbours, and to about 0.03 electron. In our tests an imbalance of under 0.2 electron followed the gradient poorly.", "The gradients are those of the magnetic state, whose order, uneven filling of the orbitals or slight distortion can give a site a gradient or an asymmetry that the structure's symmetry forbids. Where it makes a site's atoms differ, the largest is given. Vzz runs from −1.09 to +0.13 at F. An NQR line leaves out the hyperfine field of that order, which would split it.", "The remaining notes are on the crystal's structure and ground state.", "The ground state's moments on plutonium are the spins alone, without the orbital moments that spin–orbit coupling brings. The real moments on plutonium, and their order, may be quite different, or they may vanish.", "The magnetic order is undecided, since the lowest states are too close to rank with confidence.", "An order of the f orbitals strains the crystal by up to 0.6% and shifts atoms by up to 0.01 Å, which is averaged out in the structure that is given.", "The electrons with a U may settle in several states, and this is the lowest that a search found in this cell."]}, "run_times": {"this_property": ["r²SCAN+U single point with electric field gradients (10 atoms, 200 k-points, spin-polarised): 36 s on 4 vCPUs (Intel Xeon).", "r²SCAN+U single point (10 atoms, 200 k-points, spin-polarised): 46 s on 4 vCPUs (Intel Xeon).", "Together these used 5.5 vCPU-minutes."]}}